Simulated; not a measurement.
{"formula": "Cu2SiTe3", "space_group": "Cc", "property": "point defect", "of": {"defect": "Cu vacancy", "site": ["Cu", "4a", 0.0127, 0.2534, 0.5045]}, "method": {"name": "r²SCAN+rVV10 supercell at one k-point, searched from several starting structures in PBEsol, corrected for its size, and set against HSE06's band edges", "program": "VASP 6.6.1, with our DFT code for the band edges and the permittivity, and pydefect 0.10.1 for the correction"}, "notes": ["The remaining notes are on the crystal's structure and ground state.", "The ground state's two gaps alone don't show whether spin–orbit coupling has inverted the bands.", "r²SCAN+rVV10 puts Cu's and Ag's filled d levels too high, so such a compound's gap is typically 0.6 to 1.1 eV too narrow, and can close.", "With spin–orbit coupling a gap in r²SCAN+rVV10 is usually too narrow, unless the bands are inverted, so it needn't be nearer the real one than the gap without."], "caution": "Some of these results are doubtful; see the notes after them.", "values": {"host_band_gap_eV": 0.87, "stable_charges": [0, -1], "transition_levels": [{"charges": "0/-1", "above_valence_band_eV": 0.03, "below_conduction_band_eV": 0.84, "kind": "shallow acceptor"}], "formation_energy_with_fermi_level_at_valence_band_top_eV": {"0": 0.25, "-1": 0.28}, "formation_energy_with_fermi_level_in_mid_gap_eV": -0.16, "growth_for_these_energies": {"favours_the_defect": "most", "chemical_potentials_from_elements_at_0_K_eV": {"Cu": -0.1}, "in_equilibrium_with": ["the phases into which the crystal would decompose, in its place", "solid Cu₄Si from our own calculations", "solid Si₂Te₃ from our own calculations", "solid Cu₃SiTe₄ from Alexandria"]}}, "structure": {"cell": {"a": 7.191, "b": 12.532, "c": 7.208, "beta": 108.97}, "sites": [["Cu", "4a", 0, 0.0851, 0], ["Cu", "4a", 0.0127, 0.2534, 0.5045], ["Si", "4a", 0.0219, 0.415, 0.0201], ["Te", "4a", 0.3799, 0.084, 0.1345], ["Te", "4a", 0.3858, 0.2481, 0.6329], ["Te", "4a", 0.391, 0.4151, 0.1265]], "relaxed_in": "r²SCAN+rVV10", "starting_structure": "a calculated one from the Materials Project"}, "ground_state": {"method": "r²SCAN+rVV10", "program": "our DFT code", "energy_above_hull_meV_per_atom": 21, "magnetic_order": "none"}, "notes_on_the_results": {"notes": ["Charges from +1 to −1 were calculated, in a supercell of 48 atoms whose images lie 11.0 Å apart. There, at one mean-value k-point, away from Γ, VASP relaxed seven defect structures with PBEsol, and then, with r²SCAN+rVV10, the best at each charge that the defect held. A relaxation stops, often at its first step in the second functional, once it is predicted to gain under 4 meV more in the first or 8 meV in the second, and that gain is counted. One that runs out of steps may have up to 50 meV left. The size correction (after Kumagai and Oba) uses a static permittivity of 11.8 to 14.0 by axis, from our DFT code's perturbation theory with r²SCAN. That functional gives this crystal a direct gap of only 0.52 eV, so the permittivity is a rough one, from a coarse k-mesh that avoids the points of high symmetry. Of two sites it is on the one that is lowest at a charge of −1, by 0.03 eV in PBEsol. Its other charges were started only there, and on another site its levels may differ.", "Aligned by the mean electrostatic potential, HSE06's valence-band top lies 0.38 eV below r²SCAN+rVV10's, and its conduction-band bottom 0.09 eV above r²SCAN+rVV10's, whose gap is 0.41 eV with the supercell's settings. These values leave out spin–orbit coupling, which narrows the ground state's gap by 0.15 eV. Unless it is said below, a deep level stays put while those edges move, so its depth changes by that edge's shift.", "The level (0/−1) is shallow: no deeper state of its hole was found by a search that began in PBEsol, and a hydrogen-like model with a calculated band mass of 0.32 free-electron masses binds it by roughly 0.027 eV.", "At a charge of −1, its 4 nearest Te (at first 2.54 Å away) move about 0.15 Å inwards.", "These energies put the crystal 21 meV per atom above its competing phases of other formulas, which is within the functional's error, so it is taken as level with them, which narrows the chemical potentials' range or fixes them.", "With the Fermi level less than 0.59 eV below the conduction-band bottom its energy is below zero, so it would form until it had pushed the Fermi level back.", "The remaining notes are on the crystal's structure and ground state.", "Only estimates put some other structures of this formula higher, so one may still be lower. They rest on stored DFT results in our DFT code's r²SCAN, shifted by a fit to the scale of our DFT code's r²SCAN+rVV10. Only the shift depends on structures that a learned potential relaxed."], "on_the_method": {"known_error": "This sort of defect wasn't checked systematically, but donors' levels deeper than 0.1 eV were 0.4 eV from measured ones on average, and anion vacancies' 0.6 eV; formation energies were 0.5 eV off for Schottky and Frenkel pairs, nearly all in halides, and a like calculation of neutral oxygen vacancies was 0.8 eV off."}}, "run_times": {"this_property": ["Our DFT code, r²SCAN single point (12 atoms, 36 k-points): 15 s on 4 vCPUs (Intel Xeon 6975P-C).", "Our DFT code, r²SCAN single point (12 atoms, 135 k-points): 18 s on 16 vCPUs (AMD EPYC).", "Our DFT code, r²SCAN single point with band energies (12 atoms, 80 k-points, bands at 146 k-points): 3 s on one H100 GPU.", "Our DFT code, r²SCAN single point with band energies (12 atoms, 80 k-points, bands at 37 k-points): 42 s on 4 vCPUs (Intel Xeon Platinum 8488C).", "Our DFT code, r²SCAN single point with band energies (12 atoms, 80 k-points, bands at 15 k-points): 9 s on 16 vCPUs (AMD EPYC).", "Our DFT code, HSE06 single point with band energies (12 atoms, 60 k-points, bands at 4 k-points): 4.3 min on 16 vCPUs (AMD EPYC).", "Our DFT code, HSE06 single point (12 atoms, 60 k-points): 3.3 min on 16 vCPUs (AMD EPYC).", "Our DFT code, r²SCAN single point with band energies (12 atoms, 4×4×4 k-mesh, bands at 4 k-points): 17 s on 4 vCPUs (Intel Xeon 6975P-C).", "Our DFT code, r²SCAN DFPT permittivity and Born charges with their ground state (12 atoms, 3×3×3 k-mesh): 14 min on 4 vCPUs (Intel Xeon 6975P-C).", "Our DFT code, r²SCAN DFPT Γ-point phonons with their ground state (12 atoms, 3×3×3 k-mesh): 40 min on 16 vCPUs (Intel Xeon).", "pydefect, finite-size charge corrections, 6 runs: 2 to 3 s each on 4 vCPUs, summing to 13 s.", "Its runs, timed or not, include those on the perfect crystal, and any on an element, but not those behind its hull of competing phases."]}}